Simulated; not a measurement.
{"formula": "Zn(N3)2", "space_group": "P2_1/c", "property": "pair of antisites", "of": {"defect": "N and Zn on each other's sites", "charge": 0}, "method": {"name": "r²SCAN+rVV10 supercell, relaxed in a fixed cell", "program": "dft", "known_error": "It wasn't checked against measurement; in our tests larger cells changed it by up to 0.52 eV, and may change it by more where the two atoms aren't neighbours or leave their sites."}, "notes": ["Only the neutral defect was calculated, though in a crystal with a gap a charged one may cost less.", "An element's sites are numbered in the order in which the structure lists them.", "The remaining notes are on the crystal's structure and ground state.", "r²SCAN makes azides too stable beside N₂. So an azide can seem stable though the real one would release energy by giving off N₂.", "The gap in r²SCAN+rVV10 is typically 20 to 30% too narrow, by our tests."], "values": {"energy_to_exchange_two_nearby_atoms_eV": null}, "structure": {"cell": {"a": 3.433, "b": 16.053, "c": 7.275, "beta": 111.31}, "sites": [["Zn", "4e", 0.0558, 0.0847, 0.1026], ["N", "4e", 0.1604, 0.5378, 0.6741], ["N", "4e", 0.1965, 0.74, 0.6392], ["N", "4e", 0.2962, 0.7016, 0.2324], ["N", "4e", 0.3633, 0.0961, 0.5355], ["N", "4e", 0.3938, 0.6386, 0.3318], ["N", "4e", 0.4065, 0.5677, 0.8233]], "relaxed_in": "r²SCAN+rVV10", "starting_structure": "a calculated one from the Materials Project"}, "ground_state": {"method": "r²SCAN+rVV10", "program": "dft", "energy_above_hull_meV_per_atom": 405, "magnetic_order": "none"}, "notes_on_the_results": {"notes": ["Its energy isn't settled. Of the 81 atoms over 5.0 Å away, it moves 6 by more than the 0.5 Å that is allowed. The largest such move is Zn's 0.73 Å, so the supercell may be too small for it, or the crystal unstable. In a supercell of 140 atoms that repeats every 10.2 Å, the calculation gave 0.16 eV for the exchange of N1–Zn (3.97 Å). A lone swap's energy in this crystal may be very different, so nothing here counts as a value. A learned potential (PET-OMat) finds the crystal itself ready to distort, which may be its own error, so DFT started from the undistorted crystal. Other minima weren't looked for, and one may be lower. N5–Zn (1.97 Å), N1–Zn (2.02 Å), N1–Zn (2.03 Å), N3–Zn (2.82 Å) and N1–Zn (3.84 Å) don't count, since on relaxing one of the two atoms goes back to its own site."]}, "run_times": {"this_property": ["The learned potential PET-OMat, relaxations of a supercell with an antisite pair, 2 runs (140 atoms): 3.0 min (6 defect positions) and 3.3 min (8 defect positions) on 16 vCPUs.", "r²SCAN+rVV10 relaxation in a fixed cell, 16 runs (140 atoms, 4 k-points): from 80 s (20 steps) to 10 min (42 steps) on 16 vCPUs, summing to 71 min.", "r²SCAN+rVV10 single point, 31 runs (140 atoms): from 22 s (4 k-points, spin-polarised) to 2.1 min (12 k-points) on 16 vCPUs, summing to 31 min.", "r²SCAN+rVV10 single point, 2 runs (28 atoms): 8 s (20 k-points) and 18 s (60 k-points) on 4 vCPUs (Intel Xeon).", "Together these used 29 vCPU-hours.", "Its runs, timed or not, include those on the perfect crystal."]}}